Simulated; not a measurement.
{"formula": "BaMg3(CO3)4", "space_group": "R32", "property": "point defect", "of": {"defect": "Al on Mg's site"}, "method": {"name": "r²SCAN supercell at one k-point, searched from several starting structures in PBEsol, corrected for its size, and set against HSE06's band edges", "program": "VASP 6.6.1, with our DFT code for the band edges and the permittivity, and pydefect 0.10.1 for the correction"}, "notes": ["Charges from +1 to −3 were calculated, in a supercell of 80 atoms whose images lie 9.6 Å apart. There, at one mean-value k-point, away from Γ, VASP relaxed 20 defect structures with PBEsol, and then, with r²SCAN, the best at each charge that the defect held. A relaxation stops, often at its first step in the second functional, once it is predicted to gain under 4 meV more in the first or 8 meV in the second, and that gain is counted. One that runs out of steps may have up to 50 meV left. The size correction (after Kumagai and Oba) uses a static permittivity of 8 to 20 by axis.", "This Al has its usual valence at a charge of +1, so at −2 the last electrons may be trapped on the host's atoms beside it. Only the nearest neighbours are listed, so longer bonds may be left out. HSE06 often makes so wide a gap too narrow, by a few tenths of an eV or, in the widest, by over 2 eV, so levels may lie further from one edge or both than is given, and one just inside the true gap may be missed. The edges' error also passes into the formation energies of charged states, and of those with a shallow or localised carrier.", "The remaining notes are on the crystal's structure and ground state.", "The gap in r²SCAN is typically 20 to 30% too narrow, by our tests."], "caution": "Some of these results are doubtful; see the notes after them.", "values": {"host_band_gap_eV": 6.81, "stable_charges": [1], "further_charges_may_be_stable": true, "transition_levels": [], "formation_energy_with_fermi_level_at_valence_band_top_eV": {"+1": -2.15}, "formation_energy_with_fermi_level_in_mid_gap_eV": 1.26, "growth_for_these_energies": {"favours_the_defect": "most", "chemical_potentials_from_elements_at_0_K_eV": {"Al": -5.2, "Mg": -4.91}, "in_equilibrium_with": ["the phases into which the crystal would decompose, in its place", "elemental C", "solid MgCO₃ from the Materials Project", "solid Al₂O₃ from the Materials Project", "solid CO₂ from the Materials Project"]}}, "structure": {"cell": {"a": 9.638, "c": 8.128}, "sites": [["Ba", "3a", 0, 0, 0], ["Mg", "9d", 0.5488, 0, 0], ["C", "3b", 0, 0, 0.5], ["C", "9e", 0.4496, 0, 0.5], ["O", "9e", 0.5854, 0, 0.5], ["O", "9e", 0.8659, 0, 0.5], ["O", "18f", 0.0121, 0.2164, 0.2007]], "relaxed_in": "r²SCAN", "starting_structure": "a calculated one from the Alexandria database"}, "ground_state": {"method": "r²SCAN", "program": "our DFT code", "energy_above_hull_meV_per_atom": 36, "magnetic_order": "none"}, "notes_on_the_results": {"notes": ["Aligned by the mean electrostatic potential, HSE06's valence-band top lies 0.93 eV below r²SCAN's, and its conduction-band bottom 0.43 eV above r²SCAN's, whose gap is 5.46 eV with the supercell's settings. Unless it is said below, a deep level stays put while those edges move, so its depth changes by that edge's shift.", "At a charge of +1, it has 6 O at 1.88 to 2.00 Å, where Mg had 6 O at 2.02 to 2.15 Å. At a charge of −1, it has 6 O at 1.75 to 2.15 Å, where Mg had 6 O at 2.02 to 2.15 Å, and one C atom has moved 1.5 Å away from the defect's site. At a charge of −2, with one unpaired electron and 52% of the atoms' spin on one C, it has 6 O at 1.75 to 2.12 Å, where Mg had 6 O at 2.02 to 2.15 Å, and one C atom has moved 1.5 Å away from the defect's site.", "These energies put the crystal 36 meV per atom above its competing phases of other formulas, so it is taken as level with them, which narrows the chemical potentials' range or fixes them.", "The following capture's numbers are only for information, and aren't settled, since the energy of one of its two charges isn't. At a charge of −2 the defect can capture a hole from the valence-band top, which frees 5.57 eV. The atoms then move, by 2.8 amu^½ Å in mass-weighted distance, and give 2.17 eV to phonons, so the emission peaks at 3.39 eV. Of that relaxation, 0.26 eV is the correction for the cell's size, mostly for the ions' polarisation beyond it. The motion and its forces are only those within the cell. By the forces that set off that motion, the phonons' mean energy is 101 meV, and so the Huang–Rhys factor is 21. That makes the band 1.10 eV wide at half its height in the cold, and 1.13 eV at 300 K. The two states' parabolas cross 1.3 eV up, which is the classical barrier to capture without light. Any error in HSE06's gap passes into these energies.", "At a charge of −1, but for the move of the conduction-band bottom to HSE06's, electrons are bound hardly more deeply than in the perfect crystal, if at all, and may lie on the host. So that charge isn't counted. Whether a charge more negative than +1 is stable isn't known, since that turns on an energy that this method can't give.", "These numbers aren't settled, and are only for information. With the Fermi level at the valence-band top, the formation energy came out at 3.12 eV at a charge of 0, 6.96 eV at −1, 12.52 eV at −2 and 20.44 eV at −3. Counted from the valence-band top, the runs put the level (+1/−1) at 4.55 eV and the level (−1/−2) at 5.57 eV.", "O₂ is taken as no richer than at 1000 K and 1 bar, and all else is at 0 K. With the Fermi level less than 2.15 eV above the valence-band top its energy is below zero, so it would form until it had pushed the Fermi level back."], "on_the_method": {"known_error": "Twenty donors' levels were 0.15 eV from measured ones on average, but the seven deeper than 0.1 eV were 0.4 off and the worst 1.4; formation energies were 0.5 eV off for Schottky and Frenkel pairs, nearly all in halides, and a like calculation of neutral oxygen vacancies was 0.8 eV off."}}, "run_times": {"this_property": ["Our DFT code, r²SCAN single point (20 atoms, 54 k-points): 11 s on 4 vCPUs (AMD EPYC).", "Our DFT code, HSE06 single point with band energies (20 atoms, 3×3×3 k-mesh, bands at 4 k-points): 45 s on 16 vCPUs (AMD EPYC).", "Our DFT code, r²SCAN single point with band energies (20 atoms, 100 k-points, bands at 4 k-points): 13 s on 4 vCPUs (AMD EPYC).", "Our DFT code, r²SCAN DFPT Γ-point phonons, permittivity and Born charges with their ground state (20 atoms, 54 k-points, further k-points of its own for the field's response): 33 s on 16 vCPUs (AMD EPYC).", "pydefect, finite-size charge corrections, 28 runs: 2 to 3 s each on 4 vCPUs, summing to 69 s.", "Its runs, timed or not, include those on the perfect crystal, and any on an element, but not those behind its hull of competing phases."]}}